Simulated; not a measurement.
{"material": "amorphous SiO₂/largely crystalline HfO₂ with an oxide layer of 50% Ca and 50% Na", "family": "dipole layers between amorphous silica and largely crystalline hafnia", "design": {"dopant": "Na", "codopant": "Ca", "share": 50}, "added_cations_1e14_per_cm2": {"Ca": 3.63, "Na": 3.63}, "method": "Learned potentials made this structure. NEP89 quenched the two films, and PET-MAD relaxed them, and then, with every mass set to 25 u, melted the middle of the stack at 5000 K, held it at 3200 K for 4.5 ps, cooled it to 1400 K in 9 ps and then to 100 K, and relaxed it. r²SCAN at 500 eV (PAW, Γ point, dipole correction) then relaxed it for up to 12 steps, towards 0.12 eV/Å. Atoms tagged 0 stayed where the potentials put them, and those tagged 2 moved as one body. The undoped stacks' and crystalline oxides' values were calculated beforehand in the DFT code, with the same PAW files. A threshold shift is the vacuum step of a blank, which is the same stack with a layer of HfO₂, less this stack's.", "check_against_measurements": "This method missed its check: for six elements, differences between mean shifts were 0.32 V off, where 0.25 was allowed and predicting no change gives 0.44. That supports a large change's direction, and not its size. The other quantities are unchecked. No measured shift was compared for Ca. No measured shift was compared for Na.", "limits": "There is no silicon channel, gate metal or fixed charge, and the layer was put at the interface by hand. The potentials have no explicit long-range electrostatics. PET-MAD's energies favour large dipoles more than r²SCAN's do, so it probably exaggerates differences between layers. The slab's free faces can set its gap. The melt's height is fixed by an assumed volume for each oxide, which the added thickness mostly repeats.", "note": "This is one small glass. Its step scatters from glass to glass by 0.6 to 1.2 V, depending on the layer, so only the mean of many is a prediction. A state's shares are as the DFT code divides it among the atoms, and another division would give other shares.", "zero_of_the_shifts": "The blank only adds HfO₂ to HfO₂, which should shift nothing, yet its vacuum step lies 0.26 ± 0.05 V from that of the stack with no layer, for an unknown cause. So the zero of these shifts is unsure by about that much, and those from the blank were mostly more negative than the measured ones.", "threshold_shift_of_all_cells_V": {"mean": -1.185, "standard_error": 0.087, "cells": 128, "mean_from_the_stack_with_no_layer": -0.92}, "r2SCAN": {"vacuum_step_hafnia_less_silica_eV": -0.131, "slab_gap_eV": 3.976, "highest_filled_state_shares": {"Si": 0.0, "O": 0.94, "Hf": 0.04, "Ca": 0.0, "Na": 0.02}, "lowest_empty_state_shares": {"Si": 0.18, "O": 0.65, "Hf": 0.02, "Ca": 0.03, "Na": 0.12}, "threshold_shift_V": -1.951, "largest_force_left_eV_per_angstrom": 0.122, "dopants": {"Ca": {"effective_coordination_number": 4.81, "oxygen_bond_angstrom": 2.355, "share_of_its_oxygens_on_Si": 0.71, "share_of_its_oxygens_on_Hf": 0.53}, "Na": {"effective_coordination_number": 3.75, "oxygen_bond_angstrom": 2.393, "share_of_its_oxygens_on_Si": 0.94, "share_of_its_oxygens_on_Hf": 0.35}}, "Si_O_Si_bridges": 39, "oxygens_on_one_Si": 18, "O_O_bonds": 0}, "structure_from_the_learned_potentials": {"cell_angstrom": [10.5, 10.5, 28.0], "elements": "Si Si Si O O Si O Si O O O O O Si O Si O Si O O O Si O O Si O O O O O Si Si Si O Si Si O Si O O O O Si O Si O O O O O Si Si O O O Si Si O O O Si O O Si O O O O O O O O Hf O O O Hf O O O O O O O O O O O Hf Hf O O O O Hf O Hf Hf Hf Hf Hf O O O O Hf O Hf O Hf Hf O O O O Hf O O Hf O Hf Hf Hf O O Hf Hf O Hf Hf O O O O Hf O O O O O O O O O O Ca O Na Na Ca Ca Na O O O Na O Ca", "tags": "10000010011110101010001000001111110011000001101000111111111011110110100012221221221222211111122111212121121212221121112221122111221221211122122111111111111111", "positions_angstrom": [[3.696, 6.143, 13.916], [4.351, 6.326, 8.626], [2.448, 8.462, 7.777], [2.838, 4.144, 5.937], [7.627, 9.33, 5.079], [5.653, 1.527, 7.527], [5.159, 0.767, 8.862], [7.677, 0.293, 5.774], [6.146, 0.677, 6.207], [2.967, 6.269, 12.423], [0.403, 3.471, 17.088], [4.137, 6.225, 10.223], [8.769, 5.035, 14.788], [7.079, 5.138, 5.88], [8.831, 9.802, 11.471], [1.261, 4.443, 6.187], [1.752, 5.225, 10.164], [0.442, 7.311, 6.128], [3.949, 9.534, 10.702], [1.574, 8.473, 6.394], [0.241, 3.421, 5.386], [9.214, 2.897, 5.702], [9.701, 4.611, 9.732], [8.537, 1.519, 5.043], [8.112, 7.9, 5.71], [5.745, 7.101, 8.468], [7.882, 7.853, 7.33], [10.353, 6.924, 7.579], [0.607, 0.173, 10.624], [8.349, 9.952, 13.904], [10.484, 7.803, 8.988], [9.592, 10.334, 10.17], [9.106, 5.828, 10.607], [10.188, 7.046, 10.412], [7.291, 6.694, 8.32], [4.309, 4.074, 6.616], [7.337, 7.813, 12.52], [7.592, 9.417, 12.514], [3.362, 9.729, 8.125], [4.557, 2.524, 6.928], [8.149, 4.062, 5.318], [8.451, 0.153, 7.192], [8.473, 1.536, 8.06], [9.597, 9.149, 9.059], [3.837, 10.486, 9.468], [7.405, 5.312, 7.471], [1.512, 8.277, 9.083], [3.285, 7.091, 7.692], [7.002, 2.208, 8.13], [9.685, 7.836, 5.275], [2.317, 9.648, 15.393], [9.784, 5.085, 13.48], [7.811, 6.436, 9.817], [3.572, 3.873, 11.563], [2.546, 4.858, 18.447], [8.113, 9.197, 15.32], [1.618, 1.474, 10.809], [8.933, 1.168, 9.549], [4.812, 5.033, 14.2], [4.376, 4.826, 8.05], [3.074, 5.29, 11.117], [8.806, 5.367, 12.122], [2.025, 1.531, 12.333], [0.738, 4.191, 9.404], [0.984, 4.418, 7.807], [0.907, 2.73, 10.038], [2.918, 1.276, 9.825], [9.368, 2.627, 7.3], [10.172, 9.816, 17.73], [7.318, 6.586, 5.145], [1.026, 5.926, 5.549], [5.529, 4.662, 5.69], [1.381, 10.192, 18.701], [3.815, 6.446, 21.134], [6.302, 1.2, 22.894], [3.815, 9.945, 21.136], [6.34, 2.776, 18.826], [6.344, 6.446, 20.937], [1.097, 6.442, 20.958], [7.97, 10.18, 16.566], [6.301, 4.697, 22.891], [3.502, 1.192, 22.954], [3.077, 2.638, 15.652], [8.742, 8.194, 22.957], [1.056, 4.692, 22.914], [6.302, 8.202, 22.887], [9.071, 2.939, 21.142], [5.236, 2.693, 17.181], [6.166, 9.911, 18.838], [4.812, 8.381, 15.945], [5.564, 4.702, 19.169], [10.249, 7.801, 19.371], [6.739, 8.319, 15.275], [6.344, 9.953, 20.933], [2.353, 6.443, 22.537], [9.331, 8.118, 15.615], [1.408, 6.518, 18.903], [9.128, 4.206, 16.747], [10.189, 1.191, 21.437], [9.058, 1.142, 17.599], [7.594, 9.944, 22.522], [5.138, 8.155, 19.344], [1.098, 9.944, 20.956], [6.205, 10.118, 12.228], [0.356, 6.57, 17.069], [2.353, 2.942, 22.537], [5.184, 6.708, 16.974], [10.186, 4.691, 21.44], [0.117, 6.494, 13.587], [7.594, 6.444, 22.524], [2.353, 9.943, 22.538], [9.071, 9.942, 21.14], [2.197, 8.373, 18.776], [10.482, 1.386, 19.186], [6.346, 2.942, 20.934], [1.305, 3.256, 18.81], [1.923, 0.078, 16.647], [7.51, 8.347, 18.659], [7.594, 2.94, 22.523], [3.502, 8.193, 22.953], [4.933, 4.696, 21.418], [0.903, 7.238, 15.249], [6.317, 6.554, 18.694], [1.099, 2.937, 20.955], [3.817, 2.944, 21.138], [9.194, 7.884, 17.733], [3.76, 1.318, 16.864], [8.076, 6.046, 17.607], [4.932, 8.197, 21.416], [4.934, 1.195, 21.417], [4.491, 7.575, 14.007], [1.058, 8.194, 22.914], [8.74, 4.69, 22.955], [8.166, 3.283, 18.203], [10.187, 8.193, 21.439], [0.062, 4.794, 19.381], [7.537, 0.935, 18.826], [2.542, 1.529, 18.509], [1.058, 1.195, 22.914], [8.744, 1.19, 22.956], [4.996, 9.988, 17.161], [9.072, 6.443, 21.145], [3.5, 4.695, 22.952], [5.098, 1.141, 19.347], [1.171, 9.132, 14.374], [6.884, 6.285, 14.141], [3.738, 10.258, 14.924], [0.508, 8.505, 12.25], [4.713, 2.876, 10.007], [4.004, 4.587, 16.587], [5.153, 8.1, 11.744], [4.11, 0.387, 12.734], [0.161, 3.776, 13.36], [2.45, 5.841, 14.93], [2.702, 8.164, 16.038], [9.635, 1.73, 13.956], [8.883, 2.326, 15.982], [2.36, 3.315, 13.634]]}, "structure_after_r2SCAN": {"cell_angstrom": [10.5, 10.5, 28.0], "elements": "Si Si Si O O Si O Si O O O O O Si O Si O Si O O O Si O O Si O O O O O Si Si Si O Si Si O Si O O O O Si O Si O O O O O Si Si O O O Si Si O O O Si O O Si O O O O O O O O Hf O O O Hf O O O O O O O O O O O Hf Hf O O O O Hf O Hf Hf Hf Hf Hf O O O O Hf O Hf O Hf Hf O O O O Hf O O Hf O Hf Hf Hf O O Hf Hf O Hf Hf O O O O Hf O O O O O O O O O O Ca O Na Na Ca Ca Na O O O Na O Ca", "tags": "10000010011110101010001000001111110011000001101000111111111011110110100012221221221222211111122111212121121212221121112221122111221221211122122111111111111111", "positions_angstrom": [[3.674, 6.641, 13.94], [4.351, 6.326, 8.626], [2.448, 8.462, 7.777], [2.838, 4.144, 5.937], [7.627, 9.33, 5.079], [5.653, 1.527, 7.527], [5.176, 0.735, 8.855], [7.677, 0.293, 5.774], [6.146, 0.677, 6.207], [3.041, 6.411, 12.421], [0.057, 3.639, 17.198], [4.17, 6.255, 10.224], [8.91, 5.783, 14.896], [7.079, 5.138, 5.88], [8.812, 9.669, 11.273], [1.261, 4.443, 6.187], [1.805, 5.229, 10.217], [0.442, 7.311, 6.128], [3.889, 9.49, 10.677], [1.574, 8.473, 6.394], [0.241, 3.421, 5.386], [9.214, 2.897, 5.702], [9.748, 4.679, 9.794], [8.537, 1.519, 5.043], [8.112, 7.9, 5.71], [5.745, 7.101, 8.468], [7.882, 7.853, 7.33], [10.353, 6.924, 7.579], [0.619, 0.213, 10.611], [8.284, 10.464, 13.571], [10.511, 7.842, 8.952], [9.63, 10.346, 10.089], [9.141, 5.928, 10.621], [10.193, 7.145, 10.378], [7.291, 6.694, 8.32], [4.309, 4.074, 6.616], [7.251, 8.088, 12.723], [7.55, 9.633, 12.349], [3.362, 9.729, 8.125], [4.557, 2.524, 6.928], [8.149, 4.062, 5.318], [8.451, 0.153, 7.192], [8.473, 1.536, 8.06], [9.712, 9.236, 8.908], [3.842, 10.478, 9.464], [7.405, 5.312, 7.471], [1.546, 8.262, 9.09], [3.285, 7.091, 7.692], [7.002, 2.208, 8.13], [9.685, 7.836, 5.275], [2.106, 10.215, 15.399], [9.806, 5.564, 13.535], [7.818, 6.463, 9.816], [3.66, 3.961, 11.673], [2.31, 5.445, 18.374], [8.067, 9.987, 15.108], [1.625, 1.522, 10.787], [8.95, 1.199, 9.543], [4.89, 5.704, 14.372], [4.376, 4.826, 8.05], [3.139, 5.354, 11.168], [8.84, 5.621, 12.159], [2.005, 1.644, 12.311], [0.773, 4.243, 9.421], [0.984, 4.418, 7.807], [0.922, 2.749, 9.979], [2.959, 1.283, 9.859], [9.368, 2.627, 7.3], [9.911, 10.481, 17.701], [7.318, 6.586, 5.145], [1.026, 5.926, 5.549], [5.529, 4.662, 5.69], [1.118, 10.805, 18.678], [3.637, 7.089, 21.092], [6.124, 1.843, 22.851], [3.637, 10.589, 21.093], [6.191, 3.446, 18.779], [6.166, 7.09, 20.894], [0.919, 7.085, 20.915], [8.237, 11.302, 15.968], [6.123, 5.341, 22.848], [3.324, 1.836, 22.912], [2.881, 3.246, 15.719], [8.564, 8.837, 22.914], [0.878, 5.336, 22.871], [6.124, 8.846, 22.844], [8.893, 3.582, 21.1], [5.059, 3.324, 17.163], [5.949, 10.591, 18.812], [4.657, 9.099, 15.825], [5.371, 5.386, 19.069], [10.028, 8.413, 19.315], [6.578, 9.297, 15.237], [6.166, 10.596, 20.89], [2.176, 7.087, 22.494], [9.093, 8.762, 15.534], [1.208, 7.131, 18.861], [9.047, 5.009, 16.947], [10.011, 1.834, 21.394], [8.941, 2.021, 17.469], [7.417, 10.588, 22.479], [4.976, 8.798, 19.296], [0.92, 10.588, 20.914], [6.201, 10.302, 11.84], [0.141, 7.123, 17.009], [2.175, 3.585, 22.494], [5.106, 7.418, 16.84], [10.008, 5.334, 21.397], [0.185, 6.957, 13.478], [7.416, 7.087, 22.481], [2.175, 10.587, 22.495], [8.893, 10.585, 21.098], [1.962, 8.983, 18.737], [10.282, 1.972, 19.237], [6.168, 3.586, 20.892], [1.136, 3.812, 18.824], [1.726, 0.67, 16.638], [7.289, 9.101, 18.36], [7.416, 3.584, 22.48], [3.324, 8.837, 22.911], [4.755, 5.339, 21.375], [0.828, 7.729, 15.199], [6.117, 7.238, 18.609], [0.921, 3.581, 20.912], [3.639, 3.588, 21.096], [9.043, 8.588, 17.646], [3.587, 1.942, 16.932], [7.848, 6.736, 17.483], [4.754, 8.84, 21.373], [4.756, 1.839, 21.374], [4.268, 8.181, 13.9], [0.88, 8.838, 22.872], [8.562, 5.334, 22.912], [8.036, 4.023, 18.373], [10.009, 8.837, 21.396], [-0.163, 5.416, 19.252], [7.317, 1.573, 18.514], [2.343, 2.114, 18.548], [0.88, 1.838, 22.871], [8.566, 1.833, 22.913], [4.803, 10.648, 17.124], [8.894, 7.086, 21.102], [3.323, 5.338, 22.909], [4.914, 1.812, 19.304], [0.992, 9.641, 14.37], [6.933, 6.956, 14.703], [3.52, 10.822, 14.882], [0.501, 8.845, 12.21], [5.009, 2.49, 10.668], [3.885, 5.2, 16.582], [5.225, 8.107, 11.658], [3.922, 0.209, 12.685], [0.116, 4.2, 13.523], [2.415, 6.412, 14.961], [2.544, 8.747, 16.04], [9.047, 2.392, 14.143], [8.392, 3.394, 16.022], [2.228, 3.463, 13.613]]}, "run_times": ["melt and quench of 2 cells with the learned potential PET-MAD, 64 runs (158 atoms): 2,185 to 5,118 s each on 4 vCPUs (AMD EPYC, Intel Xeon).", "r²SCAN relaxation, 128 runs (158 atoms): 114 to 1,376 s each on 16 vCPUs (AMD EPYC, Intel Xeon).", "HSE06 single point, 4 runs (158 atoms): 381 to 628 s each on 16 vCPUs (AMD EPYC)."]}